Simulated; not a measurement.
{"formula": "C11H16N6O6", "space_group": "P-1", "property": "band gap", "method": {"name": "HSE06, without phonons or spin–orbit coupling, but for the values that name the coupling", "program": "dft", "known_error": "In our tests on crystals of molecules or rare-gas atoms, HSE06's gap was 2 to 4.6 eV narrower than our G₀W₀'s and 3.8 narrower than one measured band gap, though 0.3 above one edge of absorption."}, "notes": ["HSE06's band edges were sought on its k-mesh, at points where the ground state's bands lie at or near their edges, and where its own levels pointed to a narrower gap. So a place that symmetry doesn't fix is usually taken from those bands, and is only rough.", "Coordinates of k are in the reciprocal axes of the conventional cell."], "structure": {"cell": {"a": 6.714, "b": 8.905, "c": 12.134, "alpha": 94.92, "beta": 105.34, "gamma": 95.62}, "sites": [["C", "2i", 0.0728, 0.0148, 0.2617], ["C", "2i", 0.0884, 0.0932, 0.17], ["C", "2i", 0.1066, 0.0932, 0.3702], ["C", "2i", 0.1411, 0.2508, 0.1867], ["C", "2i", 0.1588, 0.251, 0.3882], ["C", "2i", 0.1615, 0.329, 0.0862], ["C", "2i", 0.1784, 0.3295, 0.2962], ["C", "2i", 0.1903, 0.332, 0.5059], ["C", "2i", 0.2744, 0.5444, 0.83], ["C", "2i", 0.3765, 0.7763, 0.7678], ["C", "2i", 0.3777, 0.7625, 0.9549], ["H", "2i", 0.0349, 0.8924, 0.2482], ["H", "2i", 0.0627, 0.0327, 0.0853], ["H", "2i", 0.0936, 0.0331, 0.4423], ["H", "2i", 0.1273, 0.7473, 0.4307], ["H", "2i", 0.1724, 0.3412, 0.8687], ["H", "2i", 0.18, 0.3476, 0.7223], ["H", "2i", 0.2213, 0.4515, 0.3089], ["H", "2i", 0.2502, 0.5214, 0.0396], ["H", "2i", 0.2781, 0.6261, 0.4573], ["H", "2i", 0.2929, 0.5656, 0.6634], ["H", "2i", 0.3672, 0.801, 0.6], ["H", "2i", 0.399, 0.7759, 0.1274], ["H", "2i", 0.3761, 0.1942, 0.6634], ["H", "2i", 0.3991, 0.7978, 0.3461], ["H", "2i", 0.4523, 0.9661, 0.698], ["H", "2i", 0.4736, 0.9442, 0.0791], ["O", "2i", 0.1207, 0.2605, 0.9892], ["O", "2i", 0.1393, 0.2549, 0.5803], ["O", "2i", 0.2297, 0.4754, 0.111], ["O", "2i", 0.2648, 0.4698, 0.5278], ["O", "2i", 0.2741, 0.7331, 0.4433], ["O", "2i", 0.4875, 0.8323, 0.2979], ["N", "2i", 0.2045, 0.3988, 0.8045], ["N", "2i", 0.3045, 0.6125, 0.9361], ["N", "2i", 0.3134, 0.6232, 0.7449], ["N", "2i", 0.4013, 0.8517, 0.6827], ["N", "2i", 0.4134, 0.8318, 0.0601], ["N", "2i", 0.4138, 0.8467, 0.8735]], "relaxed_in": "r²SCAN+rVV10", "starting_structure": "a measured one from the Crystallography Open Database"}, "values": {"band_gap_eV": 4.63, "gap_type": "indirect, but nearly direct", "valence_top_at": "zone-boundary point k = (0, 0.5, 0)", "conduction_bottom_at": "near k = (0.16, −0.29, 0.2)", "least_direct_gap_eV": 4.65, "least_direct_gap_at": "near k = (0.1, −0.39, 0.18)", "band_gap_with_spin_orbit_eV": 4.63}, "ground_state": {"method": "r²SCAN+rVV10", "program": "dft", "energy_above_hull_meV_per_atom": 101, "band_gap_eV": 3.71, "magnetic_order": "none"}, "notes_on_the_results": {"notes": ["At their nearest, the two edges' k-points lie 0.28 Å⁻¹ apart.", "Spin–orbit coupling doesn't change the gap in r²SCAN on this structure, and so is taken not to change HSE06's.", "The remaining notes are on the crystal's structure and ground state.", "Its volume ends 9% smaller than in the measured structure from which it began. The calculation leaves out thermal and zero-point expansion."]}, "run_times": {"this_property": ["HSE06 single point with band energies (78 atoms, 12 k-points, bands at 8 k-points): 49 s on 32 vCPUs (Intel Xeon).", "r²SCAN single point, 2 runs (78 atoms): 18 s (18 k-points) and 53 s (72 k-points) on 16 vCPUs (Intel Xeon).", "r²SCAN single point with band energies, 2 runs (78 atoms, 18 k-points): 27 s (bands at 80 k-points) and 33 s (bands at 38 k-points) on 16 vCPUs (Intel Xeon).", "r²SCAN+SOC single point with band energies (78 atoms, 18 k-points, with a search for the band edges over many further k-points): 89 s on 16 vCPUs (Intel Xeon).", "Together these used 85 vCPU-minutes.", "Of these, the runs added for a study of the band edges with spin–orbit coupling (methods run: r²SCAN, r²SCAN+SOC) used 59 vCPU-minutes.", "A calculation may also rest on runs that weren't added for it."]}}